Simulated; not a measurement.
{"formula": "La2YCo2B2N3", "space_group": "I4/mmm", "property": "orbital make-up of the electronic states", "method": {"name": "r²SCAN, with Löwdin's projections of the states", "program": "our DFT code", "known_error": "In our tests on 61 crystals, our DFT code and VASP agreed within 0.05 eV on a centre and 1 point on a share nine times in ten, but another choice of orbitals often changes a share by 10 to 60% of itself, and typically moves a centre by 0.1 eV, or by 0.3 for an early metal's d and 0.7 for a metal's p."}, "notes": ["Our DFT code projects the states on free atoms' orbitals, made orthogonal by Löwdin's method, and our own script averages over energy, so counts and shares are approximate.", "A shell's centre is the mean energy of the middle 80% of its filled states, over all its element's atoms, and its marks are the means around their 10% and 90% points. Its count includes its share of the bonds, so a formally empty shell has one too.", "What a shell has below the lowest energy that is counted, as in the 2s bands of N, O and F, is left out, so its count can be short.", "Energies are from the Fermi level, and states are counted down to −12 eV. A shell may have gaps between its marks, so its centre is a mean and needn't be a level. Weight in a distant band can pull a mark far out, and the centre too.", "Densities of states are of both spins, and are converged to about 5%, except beside narrow peaks and in dips. Those at the Fermi level are averaged over about 0.1 eV, so beside a steep edge they take in its tail.", "The rest of the states lies in shells that aren't named, such as most elements' outer s, or in no orbital, as between the atoms. Most metals' empty p shells aren't projected on, so their neighbours' counts and shares take in part of that weight.", "The d shells of La and Y are wide enough to take in part of the neighbours' states, so their weight in the filled states and at the Fermi level can be too high.", "The f shell of La is empty in the free atom, so its count is mixed in from other states, and its weight in the filled states and at the Fermi level depends much on the projection.", "The remaining notes are on the crystal's structure and ground state.", "r²SCAN puts the magnetic metals Cr, Fe and Co too low in energy beside many of their compounds, so this crystal's energy above the hull may be too high."], "values": {"filled_shells": {"La 5d": {"electrons_per_atom": 1.7, "centre_eV": -3.16, "lower_mark_eV": -6.5, "upper_mark_eV": -1.0}, "La 4f": {"electrons_per_atom": 0.2, "centre_eV": -2.29, "lower_mark_eV": -5.3, "upper_mark_eV": -0.8}, "Y 4d": {"electrons_per_atom": 1.4, "centre_eV": -2.79, "lower_mark_eV": -5.1, "upper_mark_eV": -1.2}, "Co 3d": {"electrons_per_atom": 7.9, "centre_eV": -1.54, "lower_mark_eV": -3.8, "upper_mark_eV": -0.6}, "B 2p": {"electrons_per_atom": 2.2, "centre_eV": -3.87, "lower_mark_eV": -5.7, "upper_mark_eV": -1.2}, "N 2p": {"electrons_per_atom": 4.0, "centre_eV": -3.23, "lower_mark_eV": -5.8, "upper_mark_eV": -1.5}}, "states_at_the_fermi_level_per_eV_per_atom": 0.24, "mean_states_per_eV_per_atom_in_ranges_from_the_fermi_level": {"−1.5 to 0 eV": 0.78, "−0.3 to 0 eV": 0.26, "0 to 0.3 eV": 0.18, "0 to 1.5 eV": 0.3}, "shares_at_the_fermi_level_percent": {"Co 3d": 38, "La 5d": 21, "B 2p": 21, "N 2p": 6, "Y 4d": 5, "La 4f": 3, "the rest": 6}, "states_at_the_fermi_level_per_eV_per_atom_of_its_element": {"La 5d": 0.25, "La 4f": 0.033, "Y 4d": 0.12, "Co 3d": 0.45, "B 2p": 0.24, "N 2p": 0.05}}, "structure": {"cell": {"a": 3.671, "c": 19.58}, "sites": [["La", "4e", 0, 0, 0.3708], ["Y", "2a", 0, 0, 0], ["Co", "4d", 0, 0.5, 0.25], ["B", "4e", 0, 0, 0.1983], ["N", "2b", 0, 0, 0.5], ["N", "4e", 0, 0, 0.1216]], "relaxed_in": "r²SCAN", "starting_structure": "a calculated one from the Open Quantum Materials Database"}, "ground_state": {"method": "r²SCAN", "program": "our DFT code", "energy_above_hull_meV_per_atom": 52, "magnetic_order": "none"}, "notes_on_the_results": {"notes": ["Within 1.5 eV of the Fermi level the density of states, per eV and atom and averaged over about 0.1 eV, is highest (1.67) at −1.15 eV. It stays above half of that from −1.28 to −0.78 eV. Within 1.5 eV of the Fermi level it is lowest (0.13) at +0.30 eV."]}, "run_times": {"this_property": ["Our DFT code, r²SCAN single point with density of states (10 atoms, 10×10×10 k-mesh, 18×18×18 k-mesh for the density of states): 24 s on 16 vCPUs (AMD EPYC)."]}}